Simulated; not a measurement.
{"formula": "Y4CO", "space_group": "P2/m", "property": "plasma frequency and Fermi velocity", "method": {"name": "r²SCAN+rVV10", "program": "The DFT code and BoltzTraP2 26.3.1", "known_error": "In our tests on 28 metals, its plasma frequencies missed the measured ones by 13% in the median and were mostly too high, most of all in the magnets Fe and FeSn, at 1.7 and 2.6 times the measured."}, "notes": ["BoltzTraP2 interpolated the bands from 430 irreducible k-points. The sums over the Fermi surface are at 300 K, without spin–orbit coupling. The plasma frequency is Drude's, unscreened. All electrons are taken to have one mean free path λ, which isn't calculated. Correlations that make electrons heavier are left out.", "These are the figures of the magnetic order that is given, and can change much with that order."], "caution": "The crystal's structure or ground state is in some doubt; see the notes after the results.", "structure": {"cell": {"a": 5.911, "b": 3.563, "c": 6.101, "beta": 90.13}, "sites": [["Y", "2m", 0.2293, 0, 0.6681], ["Y", "2n", 0.2314, 0.5, 0.1675], ["C", "1a", 0, 0, 0], ["O", "1f", 0, 0.5, 0.5]], "relaxed_in": "r²SCAN+rVV10", "starting_structure": "a calculated one from the Alexandria database"}, "values": {"plasma_frequency_eV": 2.55, "rms_fermi_velocity_1e5_m_per_s": 2.85, "resistivity_times_mean_free_path_1e-16_ohm_m2": 22.3, "lowest_plasma_frequency_eV": 2.27, "highest_plasma_frequency_eV": 2.89, "resistivity_times_mean_free_path_along_best_axis_1e-16_ohm_m2": 18.1, "resistivity_times_mean_free_path_along_worst_axis_1e-16_ohm_m2": 26.1}, "ground_state": {"method": "r²SCAN+rVV10", "program": "dft", "energy_above_hull_meV_per_atom": 70, "magnetic_order": "antiferromagnetic"}, "notes_on_the_results": {"notes": ["The plasma frequency is 2.89 eV at 18° from the normal to the bc plane, 2.44 at 18° from c and 2.27 along b, with a root mean square of 2.55. On their own k-mesh, these sums have 0.65 states per eV and atom at the Fermi level.", "The resistivity times λ is 18.1 × 10⁻¹⁶ Ω m² at 17° from the normal to the bc plane, 24.4 at 17° from c and 26.1 along b, with a harmonic mean of 22.3.", "The remaining notes are on the crystal's structure and ground state.", "Only some starts reach its moments, and DFT often gives such a metal moments that the real one lacks, so this one's may not be real."]}, "run_times": {"this_property": ["r²SCAN+rVV10 single point with band energies, 3 runs (6 atoms, 672 k-points, spin-polarised): from 23 s (bands at 430 k-points) to 31 s (bands at 320 k-points) on 16 vCPUs (AMD EPYC), summing to 79 s.", "BoltzTraP2, band interpolation and Boltzmann transport, 2 runs (6 atoms, 6 bands): 3 s (168 irreducible k-points) and 3 s (430 irreducible k-points) on 4 vCPUs (Intel Xeon).", "Together these used 21 vCPU-minutes."]}}